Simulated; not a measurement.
{"formula": "K3YIn2O6", "space_group": "C2/m", "property": "Bader charges", "method": {"name": "r²SCAN, with Bader's analysis of the density", "program": "our DFT code", "known_error": "In our tests on over 100 crystals, our DFT code's and VASP's mean charges of an element differed by 0.01 e in the median, and by about 0.3 e at most, in perchlorates, where our DFT code's match a calculation with all the electrons."}, "notes": ["A Bader charge is not an oxidation state: in a salt it's usually smaller, and in an alloy it also counts how the atoms share the space.", "Our own script averages the atoms' charges, and gives any maximum of the density on a bond between two like atoms of a non-metal or metalloid to those atoms.", "The remaining notes are on the crystal's structure and ground state.", "The gap in r²SCAN is typically 20 to 30% too narrow, by our tests."], "values": {"mean_charges_e": {"K": 0.81, "Y": 2.2, "In": 1.86, "O": -1.39}, "mean_basin_volumes_Å3": {"K": 17.6, "Y": 12.5, "In": 12.4, "O": 14.9}}, "structure": {"cell": {"a": 5.805, "b": 10.055, "c": 6.46, "beta": 107.4}, "sites": [["K", "2a", 0, 0, 0], ["K", "4g", 0, 0.331, 0], ["Y", "2d", 0, 0.5, 0.5], ["In", "4h", 0, 0.1666, 0.5], ["O", "4i", 0.2214, 0, 0.688], ["O", "8j", 0.233, 0.3295, 0.6874]], "relaxed_in": "r²SCAN", "starting_structure": "a calculated one from the Alexandria database"}, "ground_state": {"method": "r²SCAN", "program": "our DFT code", "energy_above_hull_meV_per_atom": 23, "magnetic_order": "none"}, "run_times": {"this_property": ["Our DFT code, r²SCAN single point with Bader charges (12 atoms, 245 k-points): 26 s on 4 vCPUs (Intel Xeon)."]}}